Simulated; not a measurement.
{"formula": "Ti3Sn5S12", "space_group": "Pm", "property": "spin–orbit splittings at the band edges", "method": {"name": "r²SCAN with spin–orbit coupling", "program": "dft", "known_error": "In our tests on 11 semiconductors with no atom heavier than tellurium, r²SCAN's split-off energies were typically 5% under the measured ones (in Carrier and Wei, arXiv:cond-mat/0403409), while its gaps are usually too narrow, and its spin splittings have had only one test against measurement (Sakano et al., arXiv:1205.3005)."}, "notes": ["The bands, and so the gap, were made self-consistent with spin–orbit coupling, with no atom moved.", "Coordinates of k are in the reciprocal axes of the conventional cell."], "caution": "The crystal's structure or ground state is in some doubt; see the notes after the results.", "values": {"r²SCAN_gap_without_the_coupling_eV": 0.48, "r²SCAN_gap_with_the_coupling_eV": 0.47, "valence_top_at": "near k = (0.2, 0, −0.01)", "conduction_bottom_at": "zone-boundary point k = (0.5, 0, 0)", "valence_spin_splitting_meV": 2, "conduction_spin_splitting_meV": 0, "conduction_spin_splitting_coefficient_α_eV_Å": "under 0.05"}, "structure": {"cell": {"a": 9.017, "b": 3.608, "c": 13.567, "beta": 90.47}, "sites": [["Ti", "1a", 0, 0, 0], ["Ti", "1a", 0.4836, 0, 0.6046], ["Ti", "1b", 0.1678, 0.5, 0.5123], ["Sn", "1a", 0.3626, 0, 0.2363], ["Sn", "1a", 0.8692, 0, 0.395], ["Sn", "1b", 0.2933, 0.5, 0.8833], ["Sn", "1b", 0.6754, 0.5, 0.1097], ["Sn", "1b", 0.7803, 0.5, 0.732], ["S", "1a", 0.0085, 0, 0.5702], ["S", "1a", 0.096, 0, 0.8392], ["S", "1a", 0.3367, 0, 0.4549], ["S", "1a", 0.4968, 0, 0.0524], ["S", "1a", 0.5858, 0, 0.7711], ["S", "1a", 0.8602, 0, 0.1613], ["S", "1b", 0.0624, 0.5, 0.3498], ["S", "1b", 0.1551, 0.5, 0.0605], ["S", "1b", 0.3165, 0.5, 0.6627], ["S", "1b", 0.5595, 0.5, 0.2803], ["S", "1b", 0.6454, 0.5, 0.551], ["S", "1b", 0.8229, 0.5, 0.948]], "relaxed_in": "r²SCAN+rVV10", "starting_structure": "a calculated one from the Materials Project"}, "ground_state": {"method": "r²SCAN+rVV10", "program": "dft", "energy_above_hull_meV_per_atom": 7, "magnetic_order": "none"}, "notes_on_the_results": {"notes": ["Without the coupling, the conduction edge at the zone-boundary point k = (0.5, 0, 0) has three levels within 199 meV. With it, the second pair of levels there lies 91 meV higher than the first, and the third 200 meV higher. The closest fit to one threefold level has a split-off energy of 5.3 meV. That doesn't count as a value, since unrelated levels can fit so small an energy by chance.", "Without the coupling, the valence edge isn't a threefold level that lies clear of the other bands, so it gets no split-off energy.", "Spins at the valence edge: the band's two branches lie 2.0 meV apart. The edge lies 0.140 Å⁻¹ from Γ, where time reversal makes them meet, and 91 meV higher than the band there. That is more than the splitting, so the edge has been moved by something else, and no linear coefficient describes it.", "Spins at the conduction edge: the band's two branches lie within 1 meV of each other. Near the zone-boundary point k = (0.5, 0, 0) they have no splitting that is linear in k, or one with a coefficient under 0.05 eV Å.", "The remaining notes are on the crystal's structure and ground state.", "In r²SCAN+rVV10, a gap as narrow as this crystal's is often half the real one, or less."]}, "run_times": {"this_property": ["r²SCAN single point, 2 runs (20 atoms): 14 s (20 k-points) and 23 s (84 k-points) on 4 vCPUs.", "r²SCAN single point with band energies, 3 runs (20 atoms, 56 k-points): from 27 s (bands at 26 k-points) to 61 s (bands at 96 k-points) on 4 vCPUs (AMD EPYC), summing to 2.1 min.", "r²SCAN+SOC single point with band energies (20 atoms, 36 k-points, with a search for the band edges over many further k-points): 2.1 min on 16 vCPUs (AMD EPYC).", "Together these used 44 vCPU-minutes."]}}